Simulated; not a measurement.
{"formula": "ScCuGe", "space_group": "Pnma", "property": "optical response and colour of a metal", "method": {"name": "r²SCAN", "program": "dft", "known_error": "In our tests on 21 metals, its reflectance near 633 nm missed the measured one by 4 percentage points in the median, but by 19 to 28 in copper, TiN and AuAl₂, and in an earlier test by 38 in VN."}, "notes": ["The spectrum is that of independent particles, without local fields or spin–orbit coupling. The free electrons' damping isn't calculated, but taken as 0.1 eV. The transitions between bands are smeared by 0.1 eV, and their lifetimes, which would smooth peaks and dips, are left out.", "A reflectance is a flat surface's at normal incidence, and the colour is that of its mirror reflection in daylight. They and ε are means over polarisations. The film is free-standing and has that mean ε, and the sunlight is AM1.5G. The sphere is far smaller than the wavelength, and a value for a range is a mean over photon energy.", "r²SCAN puts the filled d bands of Cu too high, so any transitions from them begin too low, in a true metal by some tenths of an eV.", "The lowest plasmon is taken as the first energy at which ε₁ rises through zero with an ε₂ under 2, or under 5 if that zero is sharp. The strongest peak of energy loss can lie far higher. Over 8 eV ε₁ often grazes zero, so the plasmon can be many eV wide, and another zero could have counted. Its energy hasn't been tested against measurement."], "caution": "The crystal's structure or ground state is in some doubt; see the notes after the results.", "structure": {"cell": {"a": 6.634, "b": 3.988, "c": 7.354}, "sites": [["Sc", "4c", 0.0141, 0.25, 0.1943], ["Cu", "4c", 0.1471, 0.25, 0.5633], ["Ge", "4c", 0.2626, 0.25, 0.8875]], "relaxed_in": "r²SCAN", "starting_structure": "a calculated one from the Open Quantum Materials Database"}, "values": {"unscreened_plasma_energy_of_free_electrons_eV": 1.71, "least_unscreened_plasma_energy_over_polarisations_eV": 1.19, "polarisation_of_plasmon_and_onset": "along b", "lowest_plasmon_eV": 16.15, "interband_onset_eV": null, "reflectance_percent": {"450 nm": 46, "550 nm": 52, "633 nm": 53, "650 nm": 54}, "permittivity_at_633_nm": {"ε1": 4.4, "ε2": 23}, "interband_ε2": {"0.5 eV": 21, "0.75 eV": 25, "1 eV": 26, "1.25 eV": 26, "1.5 eV": 27, "2 eV": 22, "3 eV": 14, "5 eV": 9.2}, "colour_CIELAB": {"L*": 77, "a*": 0, "b*": 5, "C*": 5}, "sunlight_absorbed_by_an_opaque_piece_percent": 48, "daylight_through_a_10_nm_film_percent": 23, "width_of_hyperbolic_range_eV": 0.0, "absorption_of_a_small_sphere_in_water_um2_per_um3": {"400 to 700 nm": 14, "700 to 1350 nm": 3.8}, "mean_interband_ε2_from_800_to_2500_nm": 25}, "ground_state": {"method": "r²SCAN", "program": "dft", "energy_above_hull_meV_per_atom": 14, "magnetic_order": "none"}, "notes_on_the_results": {"notes": ["The free electrons' plasma energy is 1.71 eV (1.2 along a, 2.0 along b and 1.8 along c). The plasmon is given for light polarised along b, where the crystal conducts best. That polarisation's ε₁ first rises through zero at 0.32 eV, but with an ε₂ of 34 that is too damped to count as a plasmon. The lowest zero that is sharp, or has little loss, is the plasmon at 16.15 eV.", "Up to 8 eV, the mean ε₂ of the transitions between bands has a local peak of 26 at 1.6 eV. For light polarised along b, the ε₂ of the transitions between bands is already over 1 at 0.3 eV, the lowest energy that is looked at, so no onset is given. A clear window, in which it stays under 1 just above the plasmon, is looked for only where the plasmon lies under 5 eV.", "At 633 nm, by axis, ε is −1.4 + 22i along a, 8.8 + 20i along b and 5.7 + 27i along c. Depending on the polarisation, it reflects 56% along a, 49% along b and 55% along c, a contrast of 8 points by the unrounded values.", "The absorption of a small sphere of it in water has no strong, clear peak between 0.5 and 5 eV, but rises to 54 μm² per μm³ by 5 eV. The sphere's plasmon needs ε₁ near −3.5 and a small ε₂.", "From 3.41 eV to 4.01 eV, ε₁ is negative for one polarisation and positive for another, and that is the widest of several such stretches. But to count as hyperbolic it has to be larger in size than ε₂ in both, and no such range is 0.05 eV wide. Within that stretch it comes nearest at 3.68 eV, where ε is 2.6 + 13i along a, 1.8 + 13i along b and −2.1 + 11i along c.", "The remaining notes are on the crystal's structure and ground state.", "The crystal lies 14 meV per atom above another structure of this formula, one built by analogy with a form of ScAuGe, in space group P6_3mc.", "Another structure of this formula, one from the Materials Project in space group P-62m, lies 13 meV per atom below the crystal."]}, "run_times": {"this_property": ["r²SCAN single point with independent-particle optics (12 atoms, 320 k-points, 160-point k-mesh for the optics, 169 bands, k·p interpolation between the k-points): 3.0 min on 4 vCPUs (Intel Xeon)."]}}